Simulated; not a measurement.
{"material": "amorphous Si₆₁Al₁₅Mg₁₃B₁₁ oxynitride with 61% N", "nominal_atomic_percent": {"Al": 6.43, "B": 4.71, "Mg": 5.57, "N": 34.86, "O": 22.29, "Si": 26.14}, "how_its_cells_were_made": "The learned potential PET-MAD-S 1.6 cooled 6 melts of about 100 atoms (starting temperature 3800 to 4400 K) at 100 to 120 K/ps, with its pressure corrected to DFT's, to 45% of their starting temperature, and then to 300 K in a few ps. VASP, in r²SCAN+rVV10 without spin, then relaxed each glass's atoms and volume at 0 K. Springs kept the hot anions from pairing. So fast a quench leaves more disorder than a real glass has, and the composition may really crystallise or unmix.", "cell": "Number 5 of 6. One cell's values scatter about the glass's.", "atoms_in_the_cell": {"Al": 6, "B": 5, "Mg": 6, "N": 35, "O": 22, "Si": 26}, "structure": {"method": "A learned potential's quench, last relaxed in r²SCAN+rVV10 by our DFT code.", "cubic_cell_side_angstrom": 10.475, "positions_angstrom": {"Al": [[6.66, 9.15, 5.07], [5.97, 5.44, 8.61], [10.1, 9.64, 0.32], [3.73, 4.7, 4.48], [7.47, 6.92, 6.85], [9.08, 4.91, 6.36]], "B": [[7.71, 9.12, 8.72], [9.3, 1.5, 4.91], [0.75, 4.51, 2.05], [10.43, 5.71, 3.98], [7.18, 1.15, 6.25]], "Mg": [[5.17, 7.0, 4.43], [10.26, 7.56, 2.15], [9.5, 2.23, 1.03], [7.81, 2.8, 8.62], [2.1, 9.89, 6.23], [5.11, 8.76, 8.94]], "N": [[3.91, 8.87, 6.85], [0.67, 6.94, 4.64], [2.17, 7.1, 0.02], [4.57, 3.64, 5.83], [7.63, 9.2, 3.56], [5.89, 2.7, 2.05], [7.29, 1.64, 10.22], [9.87, 3.65, 7.46], [7.19, 6.35, 9.79], [9.25, 6.7, 6.75], [3.67, 9.47, 10.3], [6.29, 0.1, 6.07], [0.28, 9.11, 6.48], [0.31, 3.18, 2.33], [5.01, 0.4, 8.4], [3.62, 0.74, 5.62], [5.18, 5.27, 3.35], [5.07, 9.01, 3.93], [6.21, 3.98, 9.7], [0.19, 5.71, 2.59], [7.03, 5.03, 6.95], [8.79, 0.03, 1.34], [8.97, 3.98, 10.13], [2.35, 9.14, 4.12], [2.54, 3.26, 4.25], [3.39, 6.53, 5.3], [4.47, 1.72, 0.33], [0.09, 2.12, 5.12], [7.09, 5.0, 1.73], [1.14, 9.19, 1.45], [6.32, 7.61, 1.69], [7.03, 9.18, 10.0], [0.38, 1.01, 7.81], [0.77, 8.84, 9.27], [6.05, 10.44, 1.67]], "O": [[1.96, 4.69, 1.3], [9.07, 7.94, 0.67], [1.38, 0.94, 3.2], [0.19, 0.89, 10.42], [7.09, 8.37, 7.78], [0.99, 3.22, 9.49], [10.16, 9.4, 3.45], [8.54, 1.06, 5.97], [6.98, 3.63, 4.5], [2.08, 2.74, 6.81], [6.66, 7.45, 5.45], [8.85, 1.24, 3.64], [2.56, 1.16, 9.14], [6.84, 2.4, 6.83], [3.89, 0.78, 2.98], [4.37, 5.85, 0.85], [2.81, 6.82, 2.72], [0.26, 5.81, 9.08], [2.09, 6.97, 7.66], [8.92, 9.77, 8.61], [9.71, 4.87, 4.74], [4.71, 6.54, 7.97]], "Si": [[3.57, 7.21, 6.95], [7.57, 4.83, 0.07], [6.26, 3.75, 6.01], [10.26, 4.25, 9.08], [5.93, 2.61, 0.18], [6.39, 4.0, 2.99], [2.78, 6.06, 1.22], [2.19, 8.83, 0.13], [1.07, 1.61, 9.29], [0.46, 2.42, 6.76], [1.25, 7.07, 9.07], [7.47, 7.69, 0.33], [4.73, 10.44, 6.85], [10.43, 9.82, 7.96], [4.97, 1.26, 1.9], [6.2, 9.06, 2.62], [10.39, 7.59, 6.01], [7.29, 0.16, 0.51], [3.95, 0.56, 9.67], [3.25, 2.53, 5.66], [2.3, 7.35, 4.19], [8.79, 10.22, 3.0], [1.08, 2.51, 3.64], [3.82, 10.15, 4.15], [1.21, 9.87, 3.0], [5.67, 6.02, 1.83]]}}, "density": {"method": "The volume that VASP's r²SCAN+rVV10 gave after the learned potential's quench.", "known_error": "It was 4% from the measured density (root mean square) in 45 oxide glasses and dense films.", "g_per_cm3": 2.79}, "thermal_conductivity": {"method": "Calculated by the harmonic theory of Allen and Feldman, in r²SCAN+rVV10 without spin, by our plane-wave PAW DFT code. That relaxed the cell's atoms again at its volume, to 0.003 eV/Å, and found its force constants by perturbation theory, at 500 eV and Γ. They were interpolated to 4×4×4 wavevectors, with the long-ranged forces of the Born charges. A mode's diffusivity sums its couplings to the others by the heat flux, and we gave that sum's delta function a Gaussian's standard deviation of 1.7 meV, which is four spacings of the lower half of the modes. The modes have Bose–Einstein statistics, and the structure is frozen at every temperature. Anharmonicity, the long free paths of sound waves, any electrons' heat and a film's interfaces are left out.", "known_error": "It usually reads low, and it failed its check on films. For about 55 bulk oxide glasses at room temperature, it gave a median 0.8 of the measured value, and 0.65 to 1.1 for eight in ten. About a quarter of those were measured as diffusivities, which we multiplied by our own heat capacities. For 19 oxide and nitride films the median was 0.8 too, but that range was 0.5 to 1.6, and it predicted the changes between one laboratory's films no better than assuming none. In–Zn and In–Ga–Zn oxides read 0.45 to 0.75, and no oxide of Hf or Zr could be checked. Other temperatures are nearly unchecked, and the cold values can be much lower still, as Si₃N₄'s was at 100 K.", "at_300_k_w_per_m_k": 1.19, "along_x_y_and_z_at_300_k_w_per_m_k": [1.15, 1.26, 1.15], "by_temperature_w_per_m_k": {"100 K": 0.475, "150 K": 0.736, "200 K": 0.932, "250 K": 1.08, "300 K": 1.19, "400 K": 1.33, "500 K": 1.42, "600 K": 1.48}}, "dielectric_response": {"method": "Perturbation theory in r²SCAN+rVV10 by our DFT code, on a shifted 2×2×2 mesh, with the ions' part from the harmonic modes at Γ. One soft mode can dominate that part in a cell.", "known_error": "These weren't themselves checked against measurements. In 356 oxide cells both constants were a median 2% above those of a method in VASP, whose static constant erred by about 25% against measured oxides. That one was 1.6 to 1.8 times too high for five of nine films with much La or Zr, and only 0.4 to 0.6 of the four highest measured constants, those of Nb₂O₅, SrTa₂O₆, LaLuO₃ and a bismuth borate.", "electronic_dielectric_constant": 3.38, "static_dielectric_constant": 7.68, "mean_born_charges_e": {"Al": 2.75, "B": 2.19, "Mg": 2.04, "N": -2.29, "O": -1.94, "Si": 3.2}}, "run_times": ["r²SCAN+rVV10 relaxation, perturbation theory with a field and Allen–Feldman sums in our DFT code (100 atoms): 335 s on 16 vCPUs (AMD EPYC)."]}